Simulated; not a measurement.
{"material": "amorphous Nb₅₉Ga₃₁La₁₀ oxide", "family": "optical oxide films and glasses", "design": {"base": "Nb", "second": "Ga", "second_percent": 31, "third": "La", "third_percent": 10, "fourth": null, "fourth_percent": 0}, "nominal_atomic_percent": {"Ga": 10.03, "La": 3.24, "Nb": 19.09, "O": 67.64}, "method": "One cell of this glass, which learned potentials quenched from the melt and DFT then relaxed. One cell's values scatter about the glass's. Springs kept the hot anions from pairing. So fast a quench leaves more disorder than a real glass has, and the composition may really crystallise or unmix. VASP then calculated the cells in r²SCAN+rVV10 at one k-point, without spin. A cell counts as relaxed if no force is over 0.15 eV/Å. A learned potential proposes how the ions follow a strain or a field, and directions in which it slides are pinned. That can leave one cell's modulus a fifth too high. The moduli are Voigt's averages, an upper bound. Neighbours are counted within 1.32 times the cation's usual distance to its three nearest anions, and their means are over the cations. The mean bond length averages each kind of bond's median. The formation energy is from the elements' crystals and molecules, whose runs had their own cutoff and k-meshes, with no correction. The electrons' responses are plain r²SCAN's. The spectrum is of independent electrons on a finer mesh, with the empty bands raised by HSE06's shift. Tauc's line is fitted where α is 30,000 to 200,000 per cm, and no gap is given where it ends well below the cells' lowest transitions. The index is at 633 nm, from ε∞ in a finite field, with that spectrum's dispersion.", "check_against_measurements": {"summary": "Against measurements on dense films and bulk glasses of oxides and oxynitrides, this method's mean error, and its root-mean-square error in a change, were: density 1% low and 5% (45 cases); Young's modulus 18% low and 21% (29 cases); index 1% high and 3% (34 cases); dielectric constant κ 3% low and 37% (76 cases); Tauc gap 13% low and 23% (31 cases, and 1 with no value). Over amorphous materials of all sorts, they were 1% high and 2% for 50 bond lengths, and 1% high and 13% for 53 coordination numbers. No formation energy or thermal conductivity was compared.", "properties": {"density": {"bar": "met", "least_change_taken_as_resolved": "12%"}, "Young's modulus": {"bar": "missed, with an error in a change of 21% (23% among films), against a bar of 11% and 64% for predicting no change", "least_change_taken_as_resolved": "26%"}, "refractive index": {"bar": "missed, with an error in a change of 4.1% among films, against a bar of 3.5% and 19% for predicting no change", "least_change_taken_as_resolved": "7%"}, "dielectric constant κ": {"bar": "missed, with an error in a change of 37% (45% among films), against a bar of 15% and 90% for predicting no change", "least_change_taken_as_resolved": "57%"}, "Tauc gap": {"bar": "missed, with an error in a change of 23%, against a bar of 9% and 39% for predicting no change", "least_change_taken_as_resolved": "26%"}, "mean bond length": {"bar": "missed, with an error in a change of 2.7% among films, against a bar of 2% and 22% for predicting no change", "least_change_taken_as_resolved": "4%"}, "mean coordination number": {"bar": "missed, with an error in a change of 13% (15% among films), against a bar of 10% and 69% for predicting no change", "least_change_taken_as_resolved": "17%"}}}, "atoms_in_the_cell": {"Ga": 10, "La": 3, "Nb": 19, "O": 67}, "density_g_per_cm3": 4.498, "youngs_modulus_gpa": 63.731, "mean_coordination": 5.312, "mean_bond_length_angstrom": 2.03, "formation_energy_ev_per_atom": -2.71, "bulk_modulus_gpa": 51.388, "shear_modulus_gpa": 24.639, "failures": [], "structure_from_the_learned_potential": {"cubic_cell_side_angstrom": 11.349, "positions_angstrom": {"Ga": [[5.028, 10.974, 1.719], [1.212, 6.346, 7.247], [10.872, 3.234, 10.946], [10.757, 10.476, 3.829], [8.349, 3.539, 1.506], [3.8, 10.178, 9.65], [6.949, 6.799, 6.004], [4.183, 4.633, 2.603], [6.258, 2.283, 3.125], [1.655, 5.569, 0.754]], "La": [[8.59, 1.761, 5.463], [4.616, 3.154, 11.067], [3.937, 8.208, 6.261]], "Nb": [[8.381, 6.509, 3.134], [10.134, 0.525, 0.721], [4.211, 3.273, 5.517], [0.554, 5.466, 4.013], [7.672, 3.245, 9.343], [9.716, 11.152, 8.897], [5.247, 7.68, 3.111], [1.709, 10.5, 7.492], [9.973, 8.468, 6.606], [7.022, 0.225, 10.427], [10.471, 3.548, 7.776], [2.505, 2.214, 8.168], [7.785, 10.325, 2.71], [4.651, 5.424, 8.256], [0.967, 2.038, 5.092], [1.936, 0.947, 0.33], [3.857, 7.184, 11.209], [5.426, 0.343, 7.395], [2.51, 10.341, 3.748]], "O": [[8.498, 3.377, 7.508], [3.443, 3.54, 3.863], [10.289, 10.621, 10.752], [2.714, 2.03, 10.055], [4.386, 6.118, 3.655], [4.015, 7.756, 1.604], [2.219, 0.884, 4.298], [1.243, 6.086, 2.451], [10.221, 6.208, 4.072], [7.976, 11.337, 0.87], [5.724, 6.833, 7.398], [2.052, 7.037, 10.995], [8.05, 2.674, 3.104], [2.264, 3.175, 6.204], [6.322, 1.837, 9.38], [0.773, 2.922, 8.516], [0.298, 7.956, 7.306], [5.859, 2.528, 4.908], [1.98, 9.86, 5.749], [10.874, 0.761, 4.683], [11.144, 5.257, 7.575], [0.944, 9.656, 3.196], [7.113, 0.709, 6.906], [6.005, 7.976, 4.901], [9.756, 10.714, 2.319], [10.301, 9.104, 4.945], [3.275, 10.9, 2.121], [1.366, 1.007, 6.852], [2.915, 9.217, 8.241], [0.194, 10.469, 8.537], [5.388, 0.457, 0.145], [8.888, 5.27, 1.858], [6.036, 9.441, 2.186], [4.74, 5.817, 10.14], [3.76, 8.954, 3.989], [10.677, 2.964, 5.987], [4.787, 4.807, 6.273], [8.59, 7.261, 6.667], [6.626, 6.731, 2.271], [6.383, 4.435, 8.771], [6.167, 0.479, 2.873], [3.688, 3.793, 8.577], [8.145, 10.961, 4.341], [3.068, 2.073, 1.18], [7.586, 5.73, 4.619], [9.962, 1.271, 7.864], [4.286, 1.871, 6.956], [4.859, 10.369, 6.328], [4.523, 8.663, 10.406], [7.393, 3.546, 11.238], [0.506, 0.477, 1.598], [2.973, 6.361, 7.817], [5.499, 10.791, 9.103], [8.438, 8.465, 2.944], [0.709, 4.479, 11.154], [0.202, 1.516, 10.768], [8.669, 1.277, 10.084], [0.66, 3.566, 3.902], [3.46, 5.055, 0.964], [9.816, 2.515, 0.98], [9.657, 3.738, 9.651], [2.593, 10.761, 10.894], [7.97, 10.267, 9.552], [1.543, 6.188, 5.406], [3.101, 0.271, 8.358], [5.526, 3.518, 1.984], [9.275, 9.961, 7.415]]}}, "structure_relaxed_by_dft": {"cubic_cell_side_angstrom": 11.341, "positions_angstrom": {"Ga": [[5.001, 10.95, 1.7], [1.221, 6.367, 7.26], [10.885, 3.222, 10.941], [10.744, 10.471, 3.828], [8.327, 3.546, 1.511], [3.78, 10.177, 9.636], [6.941, 6.783, 5.994], [4.178, 4.642, 2.602], [6.234, 2.27, 3.131], [1.646, 5.59, 0.744]], "La": [[8.591, 1.766, 5.457], [4.599, 3.151, 11.052], [3.923, 8.18, 6.22]], "Nb": [[8.392, 6.512, 3.133], [10.117, 0.533, 0.74], [4.216, 3.263, 5.522], [0.573, 5.486, 4.026], [7.679, 3.237, 9.339], [9.708, 11.153, 8.894], [5.258, 7.679, 3.09], [1.683, 10.45, 7.477], [9.965, 8.456, 6.612], [6.999, 0.236, 10.411], [10.47, 3.558, 7.779], [2.505, 2.188, 8.184], [7.772, 10.329, 2.701], [4.662, 5.416, 8.245], [0.987, 2.041, 5.098], [1.939, 0.923, 0.379], [3.846, 7.184, 11.192], [5.435, 0.331, 7.368], [2.496, 10.333, 3.733]], "O": [[8.498, 3.381, 7.503], [3.451, 3.529, 3.864], [10.26, 10.628, 10.761], [2.719, 1.992, 10.056], [4.375, 6.128, 3.665], [4.013, 7.747, 1.598], [2.244, 0.881, 4.313], [1.25, 6.089, 2.454], [10.223, 6.211, 4.084], [7.967, 0.011, 0.869], [5.71, 6.841, 7.394], [2.04, 7.058, 10.97], [8.039, 2.664, 3.112], [2.274, 3.176, 6.205], [6.302, 1.841, 9.362], [0.774, 2.916, 8.52], [0.328, 8.003, 7.311], [5.863, 2.491, 4.925], [1.983, 9.863, 5.719], [10.876, 0.77, 4.669], [11.134, 5.274, 7.568], [0.936, 9.63, 3.193], [7.141, 0.687, 6.923], [6.001, 7.969, 4.891], [9.743, 10.704, 2.314], [10.276, 9.104, 4.954], [3.234, 10.925, 2.092], [1.367, 0.994, 6.856], [2.906, 9.187, 8.218], [0.184, 10.472, 8.556], [5.363, 0.47, 0.135], [8.888, 5.278, 1.848], [6.031, 9.426, 2.148], [4.732, 5.814, 10.126], [3.774, 8.972, 3.961], [10.695, 2.956, 5.998], [4.824, 4.797, 6.269], [8.593, 7.234, 6.657], [6.621, 6.707, 2.267], [6.379, 4.421, 8.76], [6.141, 0.458, 2.874], [3.699, 3.762, 8.553], [8.16, 10.969, 4.328], [3.054, 2.104, 1.19], [7.587, 5.718, 4.603], [9.96, 1.28, 7.861], [4.276, 1.843, 6.945], [4.871, 10.349, 6.301], [4.521, 8.665, 10.397], [7.382, 3.55, 11.225], [0.506, 0.481, 1.642], [2.991, 6.352, 7.823], [5.489, 10.793, 9.086], [8.415, 8.463, 2.942], [0.737, 4.477, 11.115], [0.211, 1.493, 10.784], [8.646, 1.293, 10.066], [0.675, 3.585, 3.923], [3.458, 5.072, 0.954], [9.808, 2.52, 0.989], [9.659, 3.735, 9.651], [2.566, 10.736, 10.889], [7.956, 10.264, 9.565], [1.57, 6.227, 5.413], [3.078, 0.24, 8.347], [5.527, 3.516, 1.979], [9.26, 9.937, 7.432]]}}, "run_times": ["melt and quench on the learned potential PET-MAD-S 1.6 (with VASP's single points, to correct its pressure), 6 runs (98 to 99 atoms): 7,814 to 10,681 s each on 4 vCPUs (AMD EPYC).", "r²SCAN+rVV10 relaxation in VASP, 6 runs (98 to 99 atoms): 792 to 5,470 s each on 16 vCPUs (AMD EPYC, Intel Xeon).", "r²SCAN response to a field in VASP, 4 runs (99 atoms): 2,125 to 4,527 s each on 16 vCPUs (AMD EPYC, Intel Xeon).", "r²SCAN response to a field in VASP (again, by damped steps, as the Born charges had missed their sum rule), 2 runs (99 atoms): 5,686 to 6,095 s each on 16 vCPUs (AMD EPYC).", "r²SCAN+rVV10 force constants in VASP, 4 runs (99 atoms): 1,266 to 1,693 s each on 16 vCPUs (AMD EPYC, Intel Xeon).", "r²SCAN+rVV10 elastic constants in VASP, 5 runs (99 atoms): 2,176 to 3,264 s each on 16 vCPUs (AMD EPYC, Intel Xeon).", "HSE06 levels in VASP, 4 runs (99 atoms): 354 to 417 s each on 16 vCPUs (AMD EPYC, Intel Xeon).", "r²SCAN optical spectrum in VASP, 4 runs (99 atoms): 974 to 1,708 s each on 16 vCPUs (AMD EPYC).", "r²SCAN+rVV10 elastic constants in VASP, with no result: 2,952 s on 16 vCPUs (Intel Xeon)."]}